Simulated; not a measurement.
{"material": "amorphous Ga₀.₉Ba₀.₁O₁.₄₅ on 4H-SiC", "family": "amorphous insulators on GaN and silicon carbide", "design": {"channel": "4H-SiC", "host": "Ga", "guest": "Ba", "share": 0.1, "nitrogen": 0}, "what": "one cell of amorphous Ga₀.₉Ba₀.₁O₁.₄₅", "formula": "Ba5Ga44O71", "method": "Quenched from the melt with the learned potential PET-MAD, which also gave the vibrations, and relaxed with its cell in r²SCAN (our DFT code). The gap with vibrations is from one snapshot, so its difference from the gap at rest is noisy. A gap is at Γ. It passes over one filled level for every 20 anions, and up to as many empty ones that are spread over fewer than ten atoms. The optical permittivity is from r²SCAN in VASP.", "check_against_measurements": {"summary": "Barriers for holes were compared with 18 photoemission values from three groups, mostly of simple oxides on GaN. A change of insulator within one group's values was 0.63 eV off, against 1.03 eV for predicting no change, but among the metal oxides alone it was hardly better than predicting no change. Barriers for electrons failed the same check (1.6 eV off, no better than no change), and oxynitrides, the interface's own dipole and the other properties are unchecked.", "properties": {"barrier for holes": {"bar": "missed, with an error in a change of 0.63 eV, where 0.5 was allowed and predicting no change gives 1.03", "least_change_taken_as_resolved": "0.65 eV"}}, "failed": {"barrier for electrons": "an error in a change of 1.63 eV, against a bar of 0.50 and 1.60 for predicting no change"}}, "known_limit": "Against 12 measured cases on GaN and SiC, ten of this method's conduction edges were within about 0.8 eV, as often high as low. MgO's was about 3 eV too low, and that of an oxide of Al and Ti 1.5 eV too high. So a change in the barrier for electrons between insulators was no better than predicting none.", "caveats": ["By our own rule, a cell is partly crystallised if its cations' strongest Bragg peak is over half a perfect crystal's. Glassy ones have 0.15 to 0.4 of it, and some lie between.", "The hybrid's gaps of these glasses can miss those of real films by about 2 eV either way. Silica's is 9.9 eV against a measured 8.9 (Afanas'ev and Stesmans, 2000), and MgO's barriers on GaN are 2.3 eV for holes and 0.1 for electrons, against a measured 1.2 and 2.8 (Supardan and colleagues, 2019)."], "quench_ps": 15.0, "partly_crystallised": false, "density_g_cm3": 4.628, "optical_permittivity_zz": 3.105, "gap_ev": {"r2scan": 2.905, "hse06": 4.033, "dielectric_dependent_pbe0": 5.482, "dielectric_dependent_pbe0_with_vibrations": 5.35}, "cations": {"Ba": {"anions_around": 6.4, "median_bond_angstrom": 2.756}, "Ga": {"anions_around": 4.318, "median_bond_angstrom": 1.872}}, "largest_force_left_ev_angstrom": 0.057, "structure_from_learned_potential": {"lattice_angstrom": [[12.122, 0.0, 0.0], [0.0, 12.122, 0.0], [0.0, 0.0, 12.122]], "sites_fractional": [["O", 0.3032, 0.9105, 0.5787], ["Ga", 0.157, 0.8722, 0.5474], ["O", 0.333, 0.4174, 0.2541], ["O", 0.6117, 0.5636, 0.0174], ["Ga", 0.2838, 0.4626, 0.1229], ["O", 0.114, 0.7624, 0.6473], ["Ga", 0.8965, 0.3495, 0.2583], ["Ga", 0.5078, 0.6646, 0.0457], ["O", 0.4794, 0.1768, 0.213], ["Ba", 0.0799, 0.5792, 0.5298], ["O", 0.6638, 0.4298, 0.7957], ["O", 0.8481, 0.3636, 0.4068], ["O", 0.5429, 0.7365, 0.1806], ["Ga", 0.8988, 0.113, 0.3714], ["O", 0.6598, 0.9017, 0.7495], ["O", 0.2597, 0.3701, 0.0036], ["O", 0.9166, 0.6064, 0.1146], ["O", 0.1677, 0.5611, 0.1159], ["Ga", 0.4651, 0.1787, 0.6224], ["Ga", 0.6594, 0.2279, 0.4639], ["O", 0.6007, 0.3145, 0.0158], ["O", 0.0913, 0.1575, 0.9981], ["O", 0.453, 0.447, 0.8606], ["O", 0.5415, 0.018, 0.9387], ["O", 0.7733, 0.8144, 0.55], ["Ga", 0.7047, 0.2924, 0.7289], ["Ga", 0.7755, 0.9737, 0.5046], ["O", 0.9705, 0.085, 0.802], ["Ga", 0.5524, 0.8912, 0.4055], ["Ba", 0.4102, 0.1834, 0.9973], ["O", 0.3041, 0.2637, 0.8185], ["Ga", 0.5389, 0.6252, 0.501], ["O", 0.7525, 0.114, 0.4173], ["Ba", 0.57, 0.46, 0.2184], ["Ga", 0.6785, 0.8149, 0.2026], ["O", 0.8516, 0.2081, 0.0049], ["O", 0.5253, 0.1659, 0.4868], ["Ga", 0.1042, 0.0606, 0.873], ["O", 0.8986, 0.9599, 0.3996], ["Ga", 0.1689, 0.7508, 0.2945], ["O", 0.9195, 0.003, 0.0989], ["O", 0.8, 0.7685, 0.2809], ["O", 0.5428, 0.289, 0.6891], ["Ga", 0.5259, 0.4349, 0.7238], ["O", 0.7665, 0.3457, 0.1841], ["Ga", 0.0277, 0.5067, 0.1355], ["O", 0.6304, 0.9429, 0.281], ["Ga", 0.244, 0.8485, 0.8963], ["O", 0.5118, 0.7441, 0.6134], ["Ga", 0.6334, 0.8335, 0.6152], ["Ga", 0.3609, 0.7722, 0.6365], ["O", 0.0297, 0.3564, 0.1043], ["O", 0.9644, 0.4138, 0.6187], ["O", 0.6915, 0.5775, 0.5212], ["O", 0.6881, 0.1575, 0.8], ["Ga", 0.894, 0.3089, 0.5391], ["Ga", 0.2995, 0.4099, 0.8494], ["O", 0.9186, 0.6818, 0.4126], ["O", 0.4801, 0.5198, 0.6132], ["O", 0.9586, 0.1732, 0.5031], ["O", 0.9446, 0.195, 0.2488], ["O", 0.1017, 0.9079, 0.866], ["Ga", 0.7267, 0.4598, 0.4281], ["Ga", 0.3189, 0.5275, 0.3693], ["O", 0.1823, 0.7296, 0.9592], ["O", 0.0345, 0.7768, 0.2269], ["O", 0.6855, 0.1005, 0.1152], ["Ga", 0.5941, 0.4412, 0.9344], ["Ga", 0.8389, 0.1508, 0.8601], ["O", 0.3178, 0.1851, 0.5878], ["Ga", 0.2259, 0.2116, 0.7023], ["Ga", 0.7574, 0.7017, 0.4343], ["Ga", 0.9618, 0.1464, 0.097], ["O", 0.078, 0.2248, 0.6774], ["O", 0.2778, 0.4381, 0.4865], ["O", 0.1993, 0.6167, 0.3501], ["O", 0.3061, 0.9712, 0.9584], ["Ga", 0.9552, 0.8246, 0.3486], ["O", 0.4587, 0.9521, 0.1384], ["O", 0.7458, 0.288, 0.5819], ["Ga", 0.9837, 0.0962, 0.6409], ["Ga", 0.4448, 0.9173, 0.9906], ["O", 0.791, 0.0056, 0.8975], ["Ga", 0.0352, 0.8543, 0.7335], ["Ga", 0.8111, 0.9288, 0.7645], ["O", 0.8583, 0.2814, 0.7786], ["O", 0.0832, 0.3838, 0.8584], ["O", 0.9036, 0.8171, 0.7904], ["Ga", 0.7733, 0.9921, 0.0492], ["O", 0.7446, 0.5608, 0.3141], ["O", 0.3799, 0.5774, 0.0796], ["O", 0.0624, 0.9679, 0.6245], ["O", 0.2821, 0.7754, 0.19], ["O", 0.1138, 0.8424, 0.4084], ["O", 0.2986, 0.6592, 0.5676], ["O", 0.8376, 0.0222, 0.6407], ["O", 0.3406, 0.8429, 0.7743], ["Ga", 0.3266, 0.5153, 0.607], ["Ba", 0.9588, 0.7922, 0.0216], ["Ba", 0.3601, 0.2365, 0.3765], ["Ga", 0.265, 0.6808, 0.0693], ["O", 0.4676, 0.056, 0.7166], ["O", 0.617, 0.9588, 0.5248], ["O", 0.6191, 0.3585, 0.3985], ["O", 0.2519, 0.4846, 0.7315], ["O", 0.7291, 0.8513, 0.0671], ["O", 0.4217, 0.7686, 0.9821], ["O", 0.4114, 0.8816, 0.3634], ["Ga", 0.4213, 0.8301, 0.2248], ["Ga", 0.8789, 0.6147, 0.264], ["O", 0.9754, 0.4802, 0.2786], ["O", 0.4619, 0.5721, 0.3822], ["Ga", 0.561, 0.0553, 0.1991], ["Ga", 0.3305, 0.9859, 0.7129], ["Ga", 0.9975, 0.3404, 0.7467], ["Ga", 0.5977, 0.0336, 0.8031], ["Ga", 0.7211, 0.2482, 0.0814], ["Ga", 0.1097, 0.3144, 0.9852], ["O", 0.2179, 0.0703, 0.7689], ["O", 0.6078, 0.7473, 0.4166]]}, "structure_after_r2scan": {"lattice_angstrom": [[11.862, -0.256, 0.135], [-0.256, 11.889, -0.414], [0.135, -0.414, 12.464]], "sites_fractional": [["O", 0.305, 0.8895, 0.5783], ["Ga", 0.1557, 0.8721, 0.5348], ["O", 0.3259, 0.4115, 0.2528], ["O", 0.6204, 0.5687, 0.026], ["Ga", 0.2799, 0.4706, 0.1346], ["O", 0.1041, 0.7596, 0.6233], ["Ga", 0.8945, 0.3535, 0.2767], ["Ga", 0.5125, 0.6664, 0.0541], ["O", 0.4859, 0.1908, 0.2223], ["Ba", 0.0623, 0.5725, 0.5133], ["O", 0.6702, 0.4351, 0.7985], ["O", 0.8681, 0.3894, 0.4261], ["O", 0.5416, 0.7506, 0.1835], ["Ga", 0.909, 0.1218, 0.3734], ["O", 0.6523, 0.9039, 0.7386], ["O", 0.2743, 0.3773, 0.0115], ["O", 0.9085, 0.5874, 0.1039], ["O", 0.1627, 0.5644, 0.1194], ["Ga", 0.4687, 0.1684, 0.6179], ["Ga", 0.6608, 0.2322, 0.4668], ["O", 0.6049, 0.3207, 0.0175], ["O", 0.1019, 0.1513, 0.989], ["O", 0.4609, 0.4563, 0.8626], ["O", 0.526, 0.0196, 0.9315], ["O", 0.7715, 0.8288, 0.5403], ["Ga", 0.7091, 0.2908, 0.7334], ["Ga", 0.7774, 0.9859, 0.5051], ["O", 0.9699, 0.0823, 0.799], ["Ga", 0.5488, 0.9018, 0.4031], ["Ba", 0.3975, 0.1761, 0.0211], ["O", 0.275, 0.246, 0.8553], ["Ga", 0.5368, 0.6199, 0.5086], ["O", 0.7591, 0.1208, 0.4205], ["Ba", 0.5705, 0.4478, 0.2247], ["Ga", 0.6844, 0.8282, 0.2018], ["O", 0.8541, 0.2171, 0.0023], ["O", 0.5218, 0.1669, 0.4812], ["Ga", 0.1028, 0.0537, 0.8657], ["O", 0.9056, 0.9693, 0.3985], ["Ga", 0.1668, 0.7391, 0.2863], ["O", 0.9274, 0.0229, 0.0922], ["O", 0.798, 0.7755, 0.2787], ["O", 0.5434, 0.2833, 0.6958], ["Ga", 0.5316, 0.4355, 0.7247], ["O", 0.7685, 0.3416, 0.1961], ["Ga", 0.0212, 0.4903, 0.1216], ["O", 0.6299, 0.9564, 0.2817], ["Ga", 0.2293, 0.8416, 0.8905], ["O", 0.5009, 0.7395, 0.6133], ["Ga", 0.6241, 0.8397, 0.6014], ["Ga", 0.3459, 0.7535, 0.6425], ["O", 0.0427, 0.3352, 0.0921], ["O", 0.9724, 0.4233, 0.636], ["O", 0.6924, 0.593, 0.5207], ["O", 0.6867, 0.1603, 0.8056], ["Ga", 0.8985, 0.317, 0.5498], ["Ga", 0.3155, 0.397, 0.8608], ["O", 0.9161, 0.6929, 0.4097], ["O", 0.4821, 0.5048, 0.6126], ["O", 0.9677, 0.1831, 0.5065], ["O", 0.9532, 0.2066, 0.2587], ["O", 0.0909, 0.8958, 0.853], ["Ga", 0.7349, 0.4719, 0.4309], ["Ga", 0.3149, 0.5177, 0.3723], ["O", 0.1764, 0.7193, 0.9562], ["O", 0.0236, 0.7519, 0.229], ["O", 0.6839, 0.1036, 0.1091], ["Ga", 0.603, 0.444, 0.9365], ["Ga", 0.8401, 0.1546, 0.8605], ["O", 0.3184, 0.1769, 0.5943], ["Ga", 0.2335, 0.2211, 0.7112], ["Ga", 0.7527, 0.7118, 0.4238], ["Ga", 0.9728, 0.1734, 0.093], ["O", 0.0822, 0.2303, 0.6849], ["O", 0.2677, 0.4203, 0.4763], ["O", 0.2102, 0.6229, 0.3586], ["O", 0.2923, 0.9623, 0.9686], ["Ga", 0.9601, 0.8312, 0.3512], ["O", 0.4558, 0.9624, 0.1343], ["O", 0.7471, 0.2914, 0.5879], ["Ga", 0.9875, 0.1022, 0.6413], ["Ga", 0.4356, 0.9141, 0.9897], ["O", 0.7851, 0.0059, 0.8946], ["Ga", 0.0261, 0.852, 0.7155], ["Ga", 0.8065, 0.9334, 0.7561], ["O", 0.8631, 0.2851, 0.7826], ["O", 0.0898, 0.3992, 0.8703], ["O", 0.8896, 0.8136, 0.7678], ["Ga", 0.782, 0.9991, 0.0429], ["O", 0.7504, 0.5646, 0.3163], ["O", 0.3807, 0.5819, 0.0888], ["O", 0.0577, 0.9672, 0.6135], ["O", 0.2757, 0.7809, 0.1844], ["O", 0.1204, 0.8516, 0.394], ["O", 0.2761, 0.6222, 0.6072], ["O", 0.8353, 0.0354, 0.6412], ["O", 0.3316, 0.8386, 0.7742], ["Ga", 0.3245, 0.4796, 0.6038], ["Ba", 0.9515, 0.7777, 0.0157], ["Ba", 0.3466, 0.2239, 0.3834], ["Ga", 0.2687, 0.6832, 0.0588], ["O", 0.4678, 0.0503, 0.7098], ["O", 0.6128, 0.9701, 0.5252], ["O", 0.6307, 0.3597, 0.4023], ["O", 0.283, 0.3948, 0.7157], ["O", 0.7397, 0.8546, 0.0691], ["O", 0.4209, 0.7601, 0.9869], ["O", 0.4066, 0.9028, 0.3578], ["Ga", 0.4163, 0.8448, 0.2214], ["Ga", 0.8881, 0.623, 0.2548], ["O", 0.9809, 0.4852, 0.268], ["O", 0.462, 0.5585, 0.3929], ["Ga", 0.5645, 0.0658, 0.2024], ["Ga", 0.327, 0.9783, 0.7084], ["Ga", 0.0059, 0.3513, 0.7558], ["Ga", 0.59, 0.0341, 0.8021], ["Ga", 0.7229, 0.2534, 0.0796], ["Ga", 0.1341, 0.3039, 0.9672], ["O", 0.2136, 0.0636, 0.7593], ["O", 0.5982, 0.756, 0.4224]]}, "run_times": ["r²SCAN and HSE06 on the channel's crystal in our DFT code (8 atoms): 8 s on 16 vCPUs (Intel Xeon).", "melt, quench and vibrations of the glass with PET-MAD, 6 runs (120 atoms): 2,354 to 5,674 s each on 4 vCPUs (AMD EPYC).", "r²SCAN relaxation of the glass in our DFT code, 6 runs (120 atoms): 189 to 920 s each on 16 vCPUs (AMD EPYC, Intel Xeon).", "levels of the glass in our DFT code, once with HSE06 and twice with dielectric-dependent PBE0, 6 runs (120 atoms): 683 to 1,660 s each on 16 vCPUs (Intel Xeon).", "melt and quench of the insulator on the channel with PET-MAD, 10 runs (295 atoms): 1,328 to 2,209 s each on 16 vCPUs (AMD EPYC).", "r²SCAN relaxation of the stack in our DFT code, 10 runs (391 atoms): 235 to 447 s each on 16 vCPUs (Intel Xeon)."]}